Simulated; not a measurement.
{"formula": "Tb3CuSiSe7", "space_group": "P6_3", "property": "point defect", "of": {"defect": "Zr on Tb's site"}, "method": {"name": "DD-RSH-CAM supercell at one k-point, with the atoms held where r²SCAN left them after a search in PBEsol, and corrected for its size", "program": "VASP 6.6.1, with our DFT code for the band gap and the permittivities, and pydefect 0.10.1 for the correction", "known_error": "Seventeen donors' levels were 0.19 eV from measured ones on average, but the six deeper than 0.1 eV were 0.4 off and the worst 1.7."}, "notes": ["Charges from +1 to −1 were calculated, in a supercell of 48 atoms whose images lie 10.3 Å apart. There, at one mean-value k-point, away from Γ, VASP relaxed eleven defect structures with PBEsol, and then, with r²SCAN, the best at each charge that the defect held. A relaxation stops, often at its first step in the second functional, once it is predicted to gain under 4 meV more in the first or 8 meV in the second, and that gain is counted. One that runs out of steps may have up to 50 meV left. The size correction (after Kumagai and Oba) uses a static permittivity of 15.8 to 17.4 by axis.", "Where Zr has a partly filled d or f shell, its levels are less sure, since its structures and spins come from semilocal functionals, and a hybrid too can misplace such a shell.", "Each charge's spin was chosen at a k-point that splits degenerate levels, and in PBEsol unless another came close there, so a higher one may be the true one. Only the nearest neighbours are listed, so longer bonds may be left out.", "The remaining notes are on the crystal's structure and ground state.", "Tb is calculated as trivalent, with its 4f electrons held in the core, so their moment and levels are left out. Its PAW file is pslibrary's, regenerated with an added f projector that was set by agreement with VASP.", "r²SCAN puts Cu's and Ag's filled d levels too high, so such a compound's gap is typically 0.6 to 1.1 eV too narrow, and can close."], "caution": "Some of these results are doubtful; see the notes after them.", "structure": {"cell": {"a": 10.329, "c": 6.017}, "sites": [["Tb", "6c", 0.1328, 0.3562, 0], ["Cu", "2a", 0, 0, 0.452], ["Si", "2b", "1/3", "2/3", 0.5903], ["Se", "2b", "1/3", "2/3", 0.2162], ["Se", "6c", 0.0985, 0.2595, 0.468], ["Se", "6c", 0.1017, 0.5794, 0.7425]], "relaxed_in": "r²SCAN", "starting_structure": "a calculated one from the Materials Project"}, "values": {"host_band_gap_eV": 2.55, "stable_charges": [1, 0, -1], "transition_levels": [{"charges": "+1/0", "above_valence_band_eV": 1.68, "below_conduction_band_eV": 0.87}, {"charges": "0/-1", "above_valence_band_eV": 2.51, "below_conduction_band_eV": 0.04}]}, "ground_state": {"method": "r²SCAN", "program": "our DFT code", "energy_above_hull_meV_per_atom": 0, "magnetic_order_without_4f_moments": "none"}, "notes_on_the_results": {"notes": ["VASP then ran DD-RSH-CAM on four of the defect's structures and on the perfect cell, with the atoms held. Those are the states that were stable in r²SCAN or might become so, with any other spin that lay lowest in PBEsol but that neither of the two could hold, and the hybrid hasn't tested any other charge. The valence-band top is the perfect cell's highest level, moved by r²SCAN's step from its k-point to the true top, and the gap of 2.6 eV is DD-RSH-CAM's by our DFT code. The 4f electrons of Tb are held in the core, so any band edge, level or trapping that they would bring is left out. DD-RSH-CAM's share of exact exchange falls from 100% at short range to 12% at long range, which is the inverse of the crystal's electronic permittivity, and is half way between at 0.4 Å. In our tests DD-RSH-CAM gives Cu₂O its measured gap, but makes those of CuCl, CuBr and CuI 0.5 to 0.8 eV too wide.", "As the Fermi level rises through the gap, the defect's charge goes from +1 to 0, then −1. (+1/0) lies 1.68 eV above the valence-band top and 0.87 eV below the conduction-band bottom. (0/−1) lies 2.51 eV above the valence-band top and 0.04 eV below the conduction-band bottom.", "Counting from the valence-band top, the study from r²SCAN's energies, in HSE06's gap of 2.4 eV, has (+1/0) at 1.63 eV; (0/−1) unsettled at 2.34 eV. That puts (+1/0) 0.73 eV below HSE06's conduction-band bottom. That study's energy at a charge of 0 isn't plain r²SCAN's, whose self-interaction tends to spread a carrier. The trapped electron's energy is taken from its orbital, as calculated in the same structure without that carrier.", "At a charge of +1, it has 8 Se at 2.72 to 3.20 Å and 1 Cu at 3.07 Å, where Tb had 8 Se at 2.87 to 3.32 Å and 1 Cu at 3.23 Å. At a charge of 0, with one unpaired electron and 86% of the atoms' spin on one Zr, it has 8 Se at 2.79 to 3.23 Å and 1 Cu at 3.17 Å, where Tb had 8 Se at 2.87 to 3.32 Å and 1 Cu at 3.23 Å. At a charge of −1, with two unpaired electrons and 80% of the atoms' spin on one Zr, it has 7 Se at 2.80 to 3.06 Å and 1 Cu at 3.38 Å, where Tb had 8 Se at 2.87 to 3.32 Å and 1 Cu at 3.23 Å (of which 1 Se is now 3.72 Å away), and lies 0.3 Å off the site.", "With self-interaction taken out, the study in r²SCAN traps an electron 0.73 eV from the conduction-band bottom, at a charge of 0. Methods can differ by half an eV or more on such a carrier, even on one structure.", "The level (0/−1) lies so near the conduction-band bottom that the charge −1 may not be stable."]}, "run_times": {"this_property": ["Our DFT code, r²SCAN DFPT permittivity and Born charges with their ground state (24 atoms, 45 k-points, 288-point k-mesh for the field's response in a reduced basis): 11 min on 16 vCPUs (AMD EPYC).", "Our DFT code, RPA@r²SCAN dielectric matrix at one q-point with its ground state (24 atoms, 2 k-points, 2,319 empty bands, 100 eV screening cutoff): 6.6 min on 16 vCPUs (Intel Xeon).", "Our DFT code, DD-RSH-CAM single point (24 atoms, 36 k-points): 6.0 min on 32 vCPUs (Intel Xeon).", "Our DFT code, DD-RSH-CAM's screened stand-in single point with band energies (24 atoms, 36 k-points, bands at 2 k-points): 4.9 min on 32 vCPUs (Intel Xeon).", "Our DFT code, r²SCAN single point (24 atoms, 36 k-points): 37 s on 4 vCPUs (Intel Xeon).", "Our DFT code, HSE06 single point with band energies (24 atoms, 36 k-points, bands at 2 k-points): 7.5 min on 32 vCPUs (Intel Xeon).", "Our DFT code, r²SCAN single point with band energies (24 atoms, 45 k-points, bands at 4 k-points): 41 s on 4 vCPUs (Intel Xeon).", "Our DFT code, r²SCAN DFPT Γ-point phonons, permittivity and Born charges with their ground state (24 atoms, 45 k-points, 288-point k-mesh for the field's response in a reduced basis): 69 min on 16 vCPUs (AMD EPYC).", "pydefect, finite-size charge corrections, 20 runs: 2 to 4 s each on 4 vCPUs, summing to 59 s.", "Its runs, timed or not, include those on the perfect crystal, and the semilocal search for the defect's structures."]}}